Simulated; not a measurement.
{"formula": "Fe3Al13", "space_group": "R3c", "property": "surface energy and work function", "of": {"face": "(0 2 -2 1)", "terminations": ["FeAl2, with Al at 0.17 Å and Fe at 0.71 Å beneath it as cut", "Al, with Fe at 0.60 Å beneath it as cut"]}, "method": {"name": "r²SCAN on a slab", "program": "dft", "known_error": "In our r²SCAN tests, work functions were 0.2 eV too low on average and up to 0.7 (37 faces of 16 crystals), and five elements' mean surface energies within 21% of measurement; compounds' are untested."}, "notes": ["The slab has no spin, so any moment that Fe would take up at the face is left out.", "The surface stress is rough: in our test on one face of a metal, it went from 0.8 to 1.9 N/m with the mesh and the thickness.", "The cut breaks 36.0 Al–Al (2.64 to 3.20 Å) and 15.9 Fe–Al (2.44 to 3.01 Å) bonds per nm², for the two new faces together.", "The slab's two sides differ, so its energy and stress are their means, and any pair of numbers is in the order of the terminations.", "The slab is bare and stoichiometric. A learned potential (PET-OMat) chose its cut and starting positions, from which r²SCAN relaxed it, with its middle held. A reconstruction may have been missed, and no other thickness was tried.", "The remaining notes are on the crystal's structure and ground state.", "r²SCAN puts the magnetic metals Cr, Fe and Co too low in energy beside many of their compounds, so one that has been made can seem unstable, most of all where that element is among its competing phases."], "values": {"mean_surface_energy_J_per_m2": 1.52, "work_function_eV": [4.26, 4.36], "mean_tensile_surface_stress_averaged_over_directions_N_per_m": 2.2, "outer_atoms_move_out_from_slab_middle_A": [{"Fe": -0.17, "Al": 0.0}, {"Al": 0.19}]}, "structure": {"cell": {"a": 14.385, "c": 7.644}, "sites": [["Fe", "18b", 0.001, 0.1736, 0], ["Al", "6a", 0, 0, 0.4895], ["Al", "18b", 0.0012, 0.3611, 0.497], ["Al", "18b", 0.0317, 0.1818, 0.3317], ["Al", "18b", 0.1668, 0.3348, 0.0833], ["Al", "18b", 0.1743, 0.0292, 0.6693]], "relaxed_in": "r²SCAN", "starting_structure": "a calculated one from the Open Quantum Materials Database", "slab": {"atoms": 96, "thickness_A": 14.5, "surface_cell": {"a": 9.74, "b": 9.74, "gamma": 95.1}}}, "ground_state": {"method": "r²SCAN", "program": "dft", "energy_above_hull_meV_per_atom": 15, "magnetic_order": "none"}, "notes_on_the_results": {"notes": ["Another cut of this face gives 1.51 J/m², as the mean of its two sides."]}, "run_times": {"this_property": ["The learned potential PET-OMat, first guess at the structure, which DFT may not use (32 atoms): 13 s on 4 vCPUs (AMD EPYC).", "The learned potential PET-OMat, screening and relaxations of candidate slabs, 4 runs: from 62 s (at most 112 atoms, 1 face) to 4.9 min (at most 200 atoms, 7 faces) on 16 vCPUs, summing to 10 min.", "r²SCAN relaxation in a fixed cell, 6 runs (cell with vacuum): from 72 s (64 atoms, 25 k-points, 8 steps) to 2.9 min (64 atoms, 25 k-points, 5 steps) on 16 vCPUs, summing to 11 min.", "r²SCAN relaxation in a fixed cell (64 atoms, 25 k-points, cell with vacuum, 5 steps): 7 s on one H100 GPU.", "r²SCAN single point, 2 runs: 6 s (64 atoms, 49 k-points, cell with vacuum) and 7 s (32 atoms, 560 k-points) on one H100 GPU.", "r²SCAN single point, 7 runs: from 64 s (32 atoms, 490 k-points) to 4.7 min (64 atoms, 56 k-points, cell with vacuum) on 16 vCPUs, summing to 16 min.", "r²SCAN single point (32 atoms, 504 k-points): 4.3 min on 4 vCPUs (Intel Xeon 6975P-C).", "Together these used 10 vCPU-hours and 20 s of an H100.", "These runs were for 7 cuts of its faces together."]}}